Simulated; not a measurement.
{"formula": "Nb4Cr2C3P3", "space_group": "C2/c", "property": "orbital make-up of the electronic states", "method": {"name": "r²SCAN, with Löwdin's projections of the states", "program": "our DFT code", "known_error": "In our tests on 61 crystals, our DFT code and VASP agreed within 0.05 eV on a centre and 1 point on a share nine times in ten, but another choice of orbitals often changes a share by 10 to 60% of itself, and typically moves a centre by 0.1 eV, or by 0.3 for an early metal's d and 0.7 for a metal's p."}, "notes": ["Our DFT code projects the states on free atoms' orbitals, made orthogonal by Löwdin's method, and our own script averages over energy, so counts and shares are approximate.", "A shell's centre is the mean energy of the middle 80% of its filled states, over all its element's atoms, and its marks are the means around their 10% and 90% points. Its count includes its share of the bonds, so a formally empty shell has one too.", "Energies are from the Fermi level, and states are counted down to −17 eV. A shell may have gaps between its marks, so its centre is a mean and needn't be a level. Weight in a distant band can pull a mark far out, and the centre too.", "Densities of states are of both spins, and are converged to about 5%, except beside narrow peaks and in dips. Those at the Fermi level are averaged over about 0.1 eV, so beside a steep edge they take in its tail.", "The rest of the states lies in shells that aren't named, such as most elements' outer s, or in no orbital, as between the atoms. Most metals' empty p shells aren't projected on, so their neighbours' counts and shares take in part of that weight.", "The remaining notes are on the crystal's structure and ground state.", "r²SCAN puts the magnetic metals Cr, Fe and Co too low in energy beside many of their compounds, so one that has been made can seem unstable, most of all where that element is among its competing phases.", "r²SCAN can give a metal moments that are too large, or that the real one lacks, and can choose the wrong order."], "structure": {"cell": {"a": 9.681, "b": 5.588, "c": 11.882, "beta": 105.88}, "sites": [["Nb", "8f", 0.1172, 0.09, 0.1016], ["Nb", "8f", 0.219, 0.0806, 0.3986], ["Cr", "8f", 0.0483, 0.4175, 0.9004], ["C", "4c", 0.25, 0.25, 0], ["C", "8f", 0.0817, 0.2556, 0.4999], ["P", "4e", 0, 0.894, 0.25], ["P", "8f", 0.1542, 0.429, 0.2495]], "relaxed_in": "r²SCAN", "starting_structure": "a calculated one from the Open Quantum Materials Database"}, "values": {"filled_shells": {"Nb 4d": {"electrons_per_atom": 4.1, "centre_eV": null, "lower_mark_eV": null, "upper_mark_eV": -0.9}, "Cr 3d": {"electrons_per_atom": 5.0, "centre_eV": -2.74, "lower_mark_eV": -6.3, "upper_mark_eV": -0.6}, "C 2p": {"electrons_per_atom": 3.2, "centre_eV": -4.47, "lower_mark_eV": -6.2, "upper_mark_eV": -2.5}, "P 3p": {"electrons_per_atom": 3.6, "centre_eV": -4.18, "lower_mark_eV": -6.5, "upper_mark_eV": -1.6}}, "states_at_the_fermi_level_per_eV_per_atom": 0.38, "mean_states_per_eV_per_atom_in_ranges_from_the_fermi_level": {"−1.5 to 0 eV": 0.44, "−0.3 to 0 eV": 0.32, "0 to 0.3 eV": 0.39, "0 to 1.5 eV": 0.47}, "shares_at_the_fermi_level_percent": {"Nb 4d": 46, "Cr 3d": 34, "P 3p": 9, "C 2p": 7, "the rest": 5}, "states_at_the_fermi_level_per_eV_per_atom_of_its_element": {"Nb 4d": 0.52, "Cr 3d": 0.77, "C 2p": 0.11, "P 3p": 0.14}}, "ground_state": {"method": "r²SCAN", "program": "our DFT code", "energy_above_hull_meV_per_atom": 65, "magnetic_order": "ferromagnetic"}, "notes_on_the_results": {"notes": ["Part of Nb 4d lies far down, among the s bands, which pull its lower mark down to −9.4 eV, and can pull its centre too, which comes out at −3.91 eV, so neither is given as a value.", "Within 1.5 eV of the Fermi level the density of states, per eV and atom and averaged over about 0.1 eV, is highest (0.68) at the upper end of that range. Within 1.5 eV of the Fermi level it is lowest (0.25) at −0.30 eV."]}, "run_times": {"this_property": ["Our DFT code, r²SCAN single point with density of states (24 atoms, 8×8×8 k-mesh, 14×14×14 k-mesh for the density of states, spin-polarised): 14 min on 16 vCPUs (Intel Xeon)."]}}